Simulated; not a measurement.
{"material": "amorphous W₆₈Al₁₄B₁₂Zr₆", "nominal_atomic_percent": {"Al": 14.0, "B": 12.0, "W": 68.0, "Zr": 6.0}, "how_its_cells_were_made": "The learned potential PET-MAD-S 1.6 cooled 6 melts of about 100 atoms (starting temperature 4500 K) at 120 K/ps, with its pressure corrected to DFT's, to 45% of their starting temperature, and then to 300 K in a few ps. VASP, in r²SCAN at one k-point, without spin, then relaxed each glass's atoms and volume at 0 K. So fast a quench leaves more disorder than a real glass has, and the composition may really crystallise or unmix.", "cell": "Number 2 of 6. One cell's values scatter about the glass's.", "atoms_in_the_cell": {"Al": 14, "B": 12, "W": 68, "Zr": 6}, "structure": {"method": "A learned potential's quench, relaxed in r²SCAN by VASP.", "cubic_cell_side_angstrom": 11.538, "positions_angstrom": {"Al": [[3.2, 9.07, 9.55], [8.34, 1.64, 3.88], [10.82, 3.03, 10.77], [4.7, 10.93, 7.81], [0.58, 9.7, 2.02], [7.88, 10.53, 3.87], [7.63, 3.83, 5.47], [3.45, 1.22, 2.71], [11.06, 2.39, 2.44], [11.37, 7.16, 1.72], [3.41, 7.56, 7.43], [4.58, 3.57, 1.8], [2.63, 10.42, 0.28], [6.68, 8.21, 3.99]], "B": [[9.2, 8.75, 4.81], [6.29, 9.27, 11.54], [5.67, 1.63, 10.88], [8.06, 9.12, 8.27], [7.19, 0.74, 11.23], [6.97, 4.97, 9.58], [8.18, 8.92, 0.34], [6.99, 10.61, 8.0], [11.2, 10.91, 9.25], [4.2, 2.85, 6.24], [4.83, 4.42, 5.56], [4.68, 6.36, 1.5]], "W": [[11.39, 1.6, 8.73], [0.95, 6.82, 6.65], [10.13, 11.36, 2.74], [10.89, 6.72, 8.99], [3.49, 1.66, 11.49], [5.04, 10.94, 10.52], [10.66, 6.86, 4.44], [5.76, 8.6, 8.39], [1.86, 2.34, 6.9], [2.47, 7.76, 1.05], [3.55, 0.61, 5.66], [2.85, 5.49, 2.52], [7.28, 7.49, 10.33], [6.64, 7.7, 1.53], [7.64, 3.0, 10.89], [0.61, 8.61, 10.93], [4.24, 1.89, 8.26], [4.66, 7.78, 11.23], [2.82, 10.13, 3.41], [9.7, 4.43, 1.06], [3.25, 6.2, 5.16], [0.77, 4.47, 5.48], [5.67, 5.52, 3.46], [8.9, 1.65, 1.2], [0.28, 4.33, 8.33], [8.86, 2.87, 8.41], [3.19, 4.7, 7.43], [8.38, 6.0, 2.67], [9.35, 0.71, 10.31], [2.26, 9.56, 5.92], [0.95, 8.94, 8.19], [3.47, 5.16, 11.46], [8.23, 6.58, 5.21], [10.0, 5.24, 6.7], [5.51, 2.47, 4.19], [5.96, 3.88, 7.55], [0.46, 5.44, 11.25], [9.91, 9.04, 9.5], [4.81, 10.07, 1.58], [9.2, 5.05, 9.98], [9.18, 11.29, 7.89], [7.38, 9.32, 6.2], [4.78, 9.35, 5.71], [6.76, 1.17, 8.97], [5.07, 3.61, 10.12], [1.81, 3.21, 1.24], [2.01, 3.09, 9.87], [5.47, 11.15, 3.81], [1.54, 7.53, 3.7], [6.47, 5.34, 0.35], [10.05, 10.14, 0.36], [9.73, 4.22, 4.0], [0.4, 4.85, 2.9], [9.2, 8.59, 2.58], [9.73, 11.05, 5.39], [5.97, 1.33, 1.56], [7.45, 10.71, 1.36], [7.6, 10.28, 10.11], [4.24, 7.97, 3.33], [9.46, 7.07, 0.1], [5.06, 6.08, 9.12], [3.03, 3.53, 4.39], [9.92, 8.44, 6.88], [2.13, 6.46, 9.53], [5.62, 6.62, 6.11], [0.3, 11.32, 6.9], [7.27, 3.57, 2.38], [11.53, 9.38, 4.67]], "Zr": [[0.48, 0.71, 0.32], [2.18, 0.09, 9.19], [7.85, 6.58, 7.85], [1.06, 0.78, 4.21], [6.79, 0.83, 6.22], [10.35, 2.27, 6.08]]}}, "density": {"method": "The volume that VASP's r²SCAN gave after the learned potential's quench.", "known_error": "Against 31 measured amorphous metals it was 3% high on average, and its root-mean-square error in a change was 9%.", "g_per_cm3": 14.7}, "resistivity": {"method": "Calculated by the Kubo–Greenwood formula, in r²SCAN without spin, by our plane-wave PAW DFT code, at 500 eV on a shifted 3×3×3 mesh. The formula's delta function is broadened to a half-width of 0.1 eV at 1/e of its height. The conductivity is averaged over the axes. The structure is VASP's relaxed one, with no thermal motion, so the temperature enters only by the Fermi function. Spin–orbit coupling, localisation beyond the cell, and a real sample's impurities, voids and surfaces are left out.", "known_error": "It narrowly missed our bar on 93 measured amorphous metals with under 40% of Mn, Fe and Co. It was about 10% low on average, and the root-mean-square error of the logarithm was 26% (32% among films), against 53% for one constant. By a split made afterwards, the 71 that are based on transition metals give 21% against 28%, with 83% of clearly different pairs in the right order, where our bar is 85%. All ten that measure over 300 µΩ cm came out at 0.4 to 0.7 of that. Only one of the 93 held nitrogen, and none was a boride or phosphide of an early transition metal.", "cautions": ["Some of these results are doubtful; see the notes after them."], "at_300_k_microohm_cm": 178.0, "at_other_broadenings_microohm_cm": {"0.05 eV": 183.0, "0.2 eV": 172.0, "0.4 eV": 163.0}, "notes_on_the_results": {"cautions": ["In this cell, the program found no broadening at which the conductivity is level at 300 K.", "Among the checked alloys that were calculated at 100 to 200 µΩ cm, one constant did as well as this method (22%), so a small difference from another such alloy may not be real."]}}, "density_of_states": {"method": "Our sums over the same levels, in r²SCAN without spin, by our plane-wave PAW DFT code, each broadened by exp(−x²/s²) with s = 0.15 eV, and counting both spins.", "known_error": "It wasn't checked against measurements. A measured Sommerfeld coefficient is larger than the bare one, by the electrons' coupling to vibrations and spins.", "at_the_fermi_level_per_ev_and_atom": 0.5}, "run_times": ["r²SCAN ground state and Kubo–Greenwood sums in our DFT code (100 atoms): 186 s on 16 vCPUs (AMD EPYC)."]}